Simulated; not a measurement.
{"formula": "ScMn2B4", "space_group": "Immm", "property": "orbital make-up of the electronic states", "method": {"name": "r²SCAN, with Löwdin's projections of the states", "program": "our DFT code", "known_error": "In our tests on 61 crystals, our DFT code and VASP agreed within 0.05 eV on a centre and 1 point on a share nine times in ten, but another choice of orbitals often changes a share by 10 to 60% of itself, and typically moves a centre by 0.1 eV, or by 0.3 for an early metal's d and 0.7 for a metal's p."}, "notes": ["Our DFT code projects the states on free atoms' orbitals, made orthogonal by Löwdin's method, and our own script averages over energy, so counts and shares are approximate.", "A shell's centre is the mean energy of the middle 80% of its filled states, over all its element's atoms, and its marks are the means around their 10% and 90% points. Its count includes its share of the bonds, so a formally empty shell has one too.", "Energies are from the Fermi level, and states are counted down to −12 eV, or −17 for Sc 3d and B 2p. A shell may have gaps between its marks, so its centre is a mean and needn't be a level. Weight in a distant band can pull a mark far out, and the centre too.", "Densities of states are of both spins, and are converged to about 5%, except beside narrow peaks and in dips. Those at the Fermi level are averaged over about 0.1 eV, so beside a steep edge they take in its tail.", "The rest of the states lies in shells that aren't named, such as most elements' outer s, or in no orbital, as between the atoms. Most metals' empty p shells aren't projected on, so their neighbours' counts and shares take in part of that weight.", "The d shell of Sc is wide enough to take in part of the neighbours' states, so its weight in the filled states and at the Fermi level can be too high.", "The remaining notes are on the crystal's structure and ground state.", "r²SCAN can give a metal moments that are too large, or that the real one lacks, and can choose the wrong order."], "values": {"filled_shells": {"Sc 3d": {"electrons_per_atom": 2.0, "centre_eV": -3.4, "lower_mark_eV": -9.0, "upper_mark_eV": -0.6}, "Mn 3d": {"electrons_per_atom": 5.7, "centre_eV": -2.53, "lower_mark_eV": -5.0, "upper_mark_eV": -0.7}, "B 2p": {"electrons_per_atom": 2.6, "centre_eV": -4.36, "lower_mark_eV": -8.8, "upper_mark_eV": -1.7}}, "states_at_the_fermi_level_per_eV_per_atom": 0.28, "mean_states_per_eV_per_atom_in_ranges_from_the_fermi_level": {"−1.5 to 0 eV": 0.41, "−0.3 to 0 eV": 0.28, "0 to 0.3 eV": 0.3, "0 to 1.5 eV": 0.35}, "shares_at_the_fermi_level_percent": {"Mn 3d": 61, "B 2p": 20, "Sc 3d": 15, "the rest": 4}, "states_at_the_fermi_level_per_eV_per_atom_of_its_element": {"Sc 3d": 0.29, "Mn 3d": 0.6, "B 2p": 0.098}}, "structure": {"cell": {"a": 3.037, "b": 3.257, "c": 12.985}, "sites": [["Sc", "2a", 0, 0, 0], ["Mn", "4j", 0.5, 0, 0.1882], ["B", "4i", 0, 0, 0.4272], ["B", "4j", 0.5, 0, 0.3555]], "relaxed_in": "r²SCAN", "starting_structure": "a calculated one from the Alexandria database"}, "ground_state": {"method": "r²SCAN", "program": "our DFT code", "energy_above_hull_meV_per_atom": 64, "magnetic_order": "antiferromagnetic"}, "notes_on_the_results": {"notes": ["Within 1.5 eV of the Fermi level the density of states, per eV and atom and averaged over about 0.1 eV, is highest (0.59) at −0.85 eV. Within 1.5 eV of the Fermi level it is lowest (0.21) at +0.50 eV."]}, "run_times": {"this_property": ["Our DFT code, r²SCAN single point with density of states (14 atoms, 396 k-points, 2,200-point k-mesh for the density of states, spin-polarised): 27 s on 16 vCPUs (AMD EPYC)."]}}